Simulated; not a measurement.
{"formula": "MgPdCu", "space_group": "Cm", "property": "plasma frequency and Fermi velocity", "method": {"name": "r²SCAN", "program": "The DFT code and BoltzTraP2 26.3.1", "known_error": "In our tests on 28 metals, its plasma frequencies missed the measured ones by 13% in the median and were mostly too high, most of all in the magnets Fe and FeSn, at 1.7 and 2.6 times the measured."}, "notes": ["BoltzTraP2 interpolated the bands from 614 irreducible k-points. The sums over the Fermi surface are at 300 K, without spin–orbit coupling. The plasma frequency is Drude's, unscreened. All electrons are taken to have one mean free path λ, which isn't calculated. Correlations that make electrons heavier are left out."], "values": {"plasma_frequency_eV": 6.4, "rms_fermi_velocity_1e5_m_per_s": 9.85, "resistivity_times_mean_free_path_1e-16_ohm_m2": 12.2, "lowest_plasma_frequency_eV": 4.93, "highest_plasma_frequency_eV": 7.73, "resistivity_times_mean_free_path_along_best_axis_1e-16_ohm_m2": 8.7, "resistivity_times_mean_free_path_along_worst_axis_1e-16_ohm_m2": 19.2}, "structure": {"cell": {"a": 8.32, "b": 3.975, "c": 5.398, "beta": 105.09}, "sites": [["Mg", "2a", 0, 0, 0], ["Mg", "2a", 0.306, 0, 0.6361], ["Pd", "2a", 0.3335, 0, 0.1591], ["Pd", "2a", 0.6447, 0, 0.8028], ["Cu", "2a", 0.6598, 0, 0.3159], ["Cu", "2a", 0.98, 0, 0.4769]], "relaxed_in": "r²SCAN", "starting_structure": "a calculated one from the Open Quantum Materials Database"}, "ground_state": {"method": "r²SCAN", "program": "dft", "energy_above_hull_meV_per_atom": 82, "magnetic_order": "none"}, "notes_on_the_results": {"notes": ["The plasma frequency is 7.73 eV at 9° from a, 6.24 along b and 4.93 at 9° from the normal to the ab plane, with a root mean square of 6.40. On their own k-mesh, these sums have 0.23 states per eV and atom at the Fermi level.", "The resistivity times λ is 8.70 × 10⁻¹⁶ Ω m² at 9° from a, 12.8 along b and 19.2 at 9° from the normal to the ab plane, with a harmonic mean of 12.2."]}, "run_times": {"this_property": ["r²SCAN single point with band energies (6 atoms, 540 k-points, bands at 262 k-points): 33 s on 4 vCPUs (AMD EPYC).", "r²SCAN single point with band energies, 2 runs (6 atoms, 540 k-points): 14 s (bands at 320 k-points) and 21 s (bands at 614 k-points) on 16 vCPUs (AMD EPYC).", "BoltzTraP2, band interpolation and Boltzmann transport, 2 runs (6 atoms, 4 bands): 11 s (262 irreducible k-points) and 13 s (614 irreducible k-points) on 4 vCPUs (AMD EPYC).", "Together these used 13 vCPU-minutes."]}}